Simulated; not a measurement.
{"formula": "Cu2TeS3", "space_group": "Cc", "property": "electric field gradients and quadrupole couplings", "method": {"name": "r²SCAN", "program": "dft", "known_error": "In our tests on 74 crystals, 83 quadrupole couplings of various elements lay typically 10% from the measured ones, and within 25% four times in five, though small ones can be far off."}, "notes": ["The gradients are for atoms at rest. Vzz is the tensor's principal value of largest size. A coupling is the size of eQVzz/h, for the isotope's tabulated quadrupole moment Q (Stone, IAEA, INDC(NDS)-0833, 2021). A site's number counts its element's sites in the structure's order.", "Spin–orbit coupling is left out, which can move the gradients at and beside Te. In our tests it moved some heavy elements' by next to nothing, and Bi's in Bi₂Se₃ by over half.", "The remaining notes are on the crystal's structure and ground state.", "r²SCAN puts Cu's and Ag's filled d levels too high, so such a compound's gap is typically 0.6 to 1.1 eV too narrow, and can close."], "caution": "Some of these results are doubtful; see the notes after them.", "structure": {"cell": {"a": 6.412, "b": 10.98, "c": 7.232, "beta": 108.11}, "sites": [["Cu", "4a", 0, 0.0588, 0], ["Cu", "4a", 0.0409, 0.2603, 0.5118], ["Te", "4a", 0.0145, 0.3691, 0.975], ["S", "4a", 0.3651, 0.058, 0.04], ["S", "4a", 0.4012, 0.3977, 0.1589], ["S", "4a", 0.4087, 0.281, 0.6783]], "relaxed_in": "r²SCAN", "starting_structure": "a calculated one from the Alexandria database"}, "values": {"sites": {"Cu1": {"Vzz_1e21_V_per_m2": 1.87, "asymmetry": 0.99, "isotope": "63Cu", "quadrupole_coupling_size_MHz": 9.97, "highest_NQR_line_MHz": 5.75}, "Cu2": {"Vzz_1e21_V_per_m2": 1.86, "asymmetry": 0.54, "Vzz_axis": "at 65° to its shortest bond (to S)", "isotope": "63Cu", "quadrupole_coupling_size_MHz": 9.91, "highest_NQR_line_MHz": 5.19}, "Te": {"Vzz_1e21_V_per_m2": -30.6, "asymmetry": 0.19}, "S1": {"Vzz_1e21_V_per_m2": 18.4, "asymmetry": 0.46, "isotope": "33S", "quadrupole_coupling_size_MHz": 30.9, "highest_NQR_line_MHz": 16.0}, "S2": {"Vzz_1e21_V_per_m2": 15.6, "asymmetry": 0.14, "isotope": "33S", "quadrupole_coupling_size_MHz": 26.2, "highest_NQR_line_MHz": 13.2}, "S3": {"Vzz_1e21_V_per_m2": 13.2, "asymmetry": 0.12, "isotope": "33S", "quadrupole_coupling_size_MHz": 22.2, "highest_NQR_line_MHz": 11.1}}}, "ground_state": {"method": "r²SCAN", "program": "dft", "energy_above_hull_meV_per_atom": 57, "magnetic_order": "none"}, "notes_on_the_results": {"notes": ["By Löwdin's projections, Cu1's d orbitals hold 9.77 electrons, and dxy + dx²−y² − (dxz + dyz)/2 − dz² is −0.01, with z along the axis of Vzz; Cu2's d orbitals hold 9.78 electrons, and dxy + dx²−y² − (dxz + dyz)/2 − dz² is 0.00, with z along the axis of Vzz. These counts move charge from anions to cations, so they compare only between sites with like neighbours, and to about 0.03 electron. A positive imbalance makes Vzz more positive, but uneven p orbitals, which aren't counted, often outweigh it.", "Where the asymmetry is near 1, Vzz's sign and axis say little."]}, "run_times": {"this_property": ["r²SCAN single point with electric field gradients (12 atoms, 180 k-points): 37 s on 4 vCPUs (AMD EPYC).", "r²SCAN single point (12 atoms, 180 k-points): 59 s on 4 vCPUs (AMD EPYC).", "Together these used 6.4 vCPU-minutes."]}}